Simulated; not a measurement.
{"formula": "Pd3Al2", "space_group": "I4/mmm", "property": "relaxed structure and formation energy", "method": {"name": "r²SCAN", "program": "dft", "known_error": "On alloys and other crystals with few anions or none in our tests, it missed measured formation enthalpies by 0.05 eV per atom and volumes by 1.5% on average. Its competing phases and elements may have used one too. Put on one zero, their energies agreed within 0.13 meV per atom in nine of ten, but about one magnetic run in fifty ended in another state."}, "notes": ["A learned potential took the relaxation's first steps, and DFT finished it. No distortion of lower symmetry was looked for, except any that an order of spins or orbitals brings, so the crystal may be unstable against one.", "The hull is built from a list of measured and predicted phases of these elements, in the same method. Most of those were relaxed by a learned potential and then loosely by DFT, which in a few left the potential's cell as it was.", "In our tests the cohesive energies of 22 transition metals missed by 0.4 eV per atom on average, and a compound carries its elements' errors in proportion.", "The states at the Fermi level are averaged over about 0.1 eV.", "A label such as Pd1 counts that element's sites, in the structure's order.", "The formation energy is relative to fcc Pd (ferromagnetic in r²SCAN, unlike the real metal; the moments lower it by about 10 meV per atom) and fcc Al.", "Our list of phases has no other structure of this formula, so none was compared."], "structure": {"cell": {"a": 3.049, "c": 15.38}, "sites": [["Pd", "2a", 0, 0, 0], ["Pd", "4e", 0, 0, 0.1886], ["Al", "4e", 0, 0, 0.3977]], "relaxed_in": "r²SCAN", "before_relaxation": {"source": "a calculated one from the Alexandria database", "space_group": "I4/mmm", "cell": {"a": 3.085, "c": 15.44}, "sites": [["Pd", "2a", 0, 0, 0], ["Pd", "4e", 0, 0, 0.1884], ["Al", "4e", 0, 0, 0.3975]]}}, "values": {"formation_energy_eV_per_atom": -0.85, "energy_above_hull_meV_per_atom": 18, "cohesive_energy_eV_per_atom": 4.75, "band_gap_eV": 0.0, "states_at_fermi_level_per_eV_per_atom": 0.3, "unenhanced_sommerfeld_coefficient_mJ_per_K2_per_mol_of_atoms": 0.7, "density_g_per_cm3": 8.67, "volume_Å3_per_atom": 14.3, "magnetic_order": "none", "dimensions_of_bonding": 3, "is_polar": false, "nearest_neighbours_Å": {"Pd–Al": 2.53}, "neighbours": {"Pd1": "8 Al at 2.67 Å and 6 Pd (2 at 2.90 and 4 at 3.05 Å)", "Pd2": "4 Al at 2.53 Å and 9 Pd (4 at 2.87, 1 at 2.90 and 4 at 3.05 Å)", "Al": "8 Pd (4 at 2.53 and 4 at 2.67 Å)"}, "shortest_distances_of_other_pairs_Å": {"Al–Al": 3.05}, "lowest_mixture_of_other_formulas": [{"formula": "Pd5Al3", "space_group": "Pbam", "share_of_atoms": 0.8, "formation_energy_eV_per_atom": -0.853, "structure_is_from": "the Materials Project"}, {"formula": "PdAl", "space_group": "P2_13", "share_of_atoms": 0.2, "formation_energy_eV_per_atom": -0.926, "structure_is_from": "the Materials Project"}], "energy_above_that_mixture_meV_per_atom": 18}, "notes_on_the_results": {"notes": ["The relaxed crystal is itself among the listed phases, one from Alexandria.", "No lower state came from starting with parallel spins."]}, "run_times": {"relaxation_and_ground_state": ["The learned potential PET-MAD, first guess at the structure, which DFT may not use (5 atoms): 10 s on 4 vCPUs (Intel Xeon).", "r²SCAN single point, 5 runs (5 atoms): from 5 s (512 k-points, light settings) to 7 s (1,600 k-points) on 4 vCPUs, summing to 30 s.", "r²SCAN relaxation, 2 runs (5 atoms): 6 s (576 k-points, 7 steps) and 13 s (1,600 k-points, 5 steps) on 4 vCPUs.", "r²SCAN single point with band energies (5 atoms, 675 k-points, bands at 255 k-points): 14 s on 4 vCPUs (Intel Xeon Platinum 8259CL).", "Together these used 4.9 vCPU-minutes."]}}